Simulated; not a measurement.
{"material": "amorphous Zr₀.₈Ta₀.₂O₂.₁ on monolayer WS₂", "family": "amorphous insulators on monolayer channels", "design": {"channel": "WS2", "host": "Zr", "guest": "Ta", "share": 0.2, "nitrogen": 0}, "what": "one cell of amorphous Zr₀.₈Ta₀.₂O₂.₁", "formula": "Ta6Zr24O63", "method": "Quenched from the melt with the learned potential PET-MAD, which also gave the vibrations, and relaxed with its cell in r²SCAN (our DFT code). The gap with vibrations is from one snapshot, so its difference from the gap at rest is noisy. A gap is at Γ. It passes over one filled level for every 20 anions, and up to as many empty ones that are spread over fewer than ten atoms. The optical permittivity is from r²SCAN in VASP.", "check_against_measurements": {"summary": "This method failed its check, against 20 barriers for holes by photoemission on MoS₂ and WS₂ of one or more layers. A change of insulator was 1.31 eV off (root mean square), where 0.5 was allowed and predicting no change gives 1.28. The values were 1.0 eV off, and the worst, one each of TiO₂ and ZnO, 2.5 eV. Three changes of channel on silica were 0.95 eV off, against 0.57. Six conduction edges by internal photoemission were from 0.4 eV too low to 1.4 eV too high. These figures are from before hydrogen was tethered to the anions in the melt. The channel's gap, which the barrier for electrons subtracts, is unchecked, as are the density, the permittivity and the bonds.", "properties": {}}, "caveats": ["By our own rule, a cell is partly crystallised if its cations' strongest Bragg peak is over half a perfect crystal's. Glassy ones have 0.15 to 0.4 of it, and some lie between.", "The hybrid's gaps of these glasses can miss those of real films by about 2 eV either way. Silica's is 9.9 eV against a measured 8.9 (Afanas'ev and Stesmans, 2000)."], "quench_ps": 14.1, "partly_crystallised": false, "density_g_cm3": 5.751, "optical_permittivity_zz": 4.386, "gap_ev": {"r2scan": 4.209, "hse06": 5.303, "dielectric_dependent_pbe0": 5.862, "dielectric_dependent_pbe0_with_vibrations": 5.489}, "cations": {"Ta": {"anions_around": 5.833, "median_bond_angstrom": 1.966}, "Zr": {"anions_around": 6.333, "median_bond_angstrom": 2.131}}, "largest_force_left_ev_angstrom": 0.041, "structure_from_learned_potential": {"lattice_angstrom": [[10.746, 0.0, 0.0], [0.0, 10.746, 0.0], [0.0, 0.0, 10.746]], "sites_fractional": [["Zr", 0.4338, 0.4652, 0.7127], ["O", 0.323, 0.3854, 0.5474], ["Zr", 0.6592, 0.1305, 0.1235], ["Zr", 0.5996, 0.8295, 0.21], ["O", 0.2483, 0.1692, 0.9043], ["Ta", 0.8776, 0.7585, 0.7788], ["Zr", 0.3847, 0.827, 0.504], ["Zr", 0.7387, 0.4683, 0.7137], ["O", 0.8808, 0.4824, 0.3047], ["Ta", 0.1907, 0.2585, 0.5383], ["O", 0.1049, 0.3976, 0.4483], ["O", 0.8025, 0.35, 0.8968], ["Zr", 0.6024, 0.6367, 0.9578], ["O", 0.3649, 0.9614, 0.9036], ["O", 0.2168, 0.7855, 0.9721], ["O", 0.584, 0.4753, 0.5997], ["O", 0.6112, 0.2711, 0.2336], ["Zr", 0.3244, 0.7956, 0.8039], ["O", 0.1058, 0.4651, 0.9491], ["O", 0.5789, 0.5085, 0.0989], ["Zr", 0.2056, 0.3064, 0.0321], ["O", 0.2321, 0.8154, 0.6252], ["Ta", 0.355, 0.089, 0.2742], ["O", 0.3683, 0.3762, 0.079], ["O", 0.9488, 0.8132, 0.6297], ["O", 0.7412, 0.9679, 0.2006], ["O", 0.7835, 0.067, 0.9789], ["O", 0.1957, 0.1604, 0.384], ["Zr", 0.8745, 0.9223, 0.0724], ["Zr", 0.0356, 0.1066, 0.295], ["O", 0.9629, 0.6827, 0.393], ["Ta", 0.9303, 0.3645, 0.0331], ["O", 0.0199, 0.0249, 0.1235], ["Zr", 0.8376, 0.1809, 0.5697], ["O", 0.488, 0.7234, 0.8353], ["O", 0.1841, 0.6146, 0.1504], ["Zr", 0.2097, 0.9918, 0.0085], ["Zr", 0.0692, 0.6614, 0.0152], ["O", 0.2887, 0.5803, 0.774], ["Zr", 0.6272, 0.9384, 0.6515], ["O", 0.4322, 0.9317, 0.6739], ["O", 0.0288, 0.172, 0.5773], ["O", 0.1115, 0.5982, 0.5685], ["O", 0.3716, 0.5239, 0.2917], ["O", 0.5945, 0.2108, 0.9737], ["O", 0.4635, 0.7688, 0.327], ["O", 0.48, 0.7439, 0.0886], ["O", 0.7287, 0.7491, 0.0814], ["O", 0.236, 0.7329, 0.3885], ["O", 0.9352, 0.8306, 0.9249], ["Zr", 0.1133, 0.5061, 0.752], ["Ta", 0.4832, 0.4103, 0.2101], ["O", 0.0599, 0.3189, 0.1536], ["O", 0.7379, 0.8647, 0.775], ["Zr", 0.6043, 0.6159, 0.4706], ["O", 0.0217, 0.2444, 0.9318], ["O", 0.908, 0.5425, 0.0677], ["O", 0.7113, 0.2762, 0.6912], ["O", 0.8198, 0.2739, 0.1367], ["O", 0.8759, 0.1781, 0.3631], ["O", 0.5783, 0.4891, 0.8367], ["O", 0.3786, 0.9957, 0.42], ["Zr", 0.9439, 0.5173, 0.4951], ["O", 0.5764, 0.7969, 0.5384], ["O", 0.1077, 0.9848, 0.8497], ["O", 0.2738, 0.9187, 0.1868], ["O", 0.9763, 0.7709, 0.1515], ["O", 0.2583, 0.1274, 0.6462], ["O", 0.2367, 0.141, 0.1399], ["O", 0.4016, 0.2522, 0.2968], ["O", 0.5067, 0.0262, 0.1896], ["O", 0.0313, 0.6586, 0.8217], ["Zr", 0.0768, 0.8009, 0.4938], ["Zr", 0.7662, 0.3407, 0.3195], ["O", 0.4062, 0.6205, 0.5382], ["O", 0.7181, 0.0469, 0.5354], ["O", 0.8755, 0.1223, 0.7562], ["Zr", 0.3155, 0.7363, 0.1954], ["O", 0.7691, 0.6251, 0.8333], ["Zr", 0.2602, 0.539, 0.4455], ["Zr", 0.8549, 0.6538, 0.2285], ["O", 0.0413, 0.9526, 0.3917], ["Ta", 0.7231, 0.1881, 0.8494], ["O", 0.7739, 0.603, 0.5637], ["O", 0.7044, 0.7151, 0.3234], ["O", 0.146, 0.3257, 0.712], ["O", 0.4224, 0.2944, 0.7676], ["Zr", 0.0712, 0.1471, 0.7771], ["O", 0.8144, 0.36, 0.5015], ["O", 0.9333, 0.467, 0.684], ["O", 0.6155, 0.4703, 0.345], ["Zr", 0.3935, 0.1123, 0.7788], ["O", 0.59, 0.0866, 0.7715]]}, "structure_after_r2scan": {"lattice_angstrom": [[10.796, 0.024, -0.06], [0.024, 10.662, 0.146], [-0.06, 0.146, 10.746]], "sites_fractional": [["Zr", 0.4339, 0.4662, 0.7046], ["O", 0.3217, 0.382, 0.5406], ["Zr", 0.6642, 0.133, 0.1261], ["Zr", 0.5989, 0.8285, 0.2076], ["O", 0.2471, 0.1708, 0.9058], ["Ta", 0.8814, 0.7544, 0.778], ["Zr", 0.3835, 0.823, 0.5069], ["Zr", 0.7376, 0.469, 0.7097], ["O", 0.8814, 0.4841, 0.3061], ["Ta", 0.1888, 0.2575, 0.5358], ["O", 0.1028, 0.4004, 0.4442], ["O", 0.7994, 0.3502, 0.896], ["Zr", 0.6046, 0.6342, 0.9571], ["O", 0.3618, 0.9607, 0.9057], ["O", 0.2218, 0.7822, 0.982], ["O", 0.5833, 0.4716, 0.5931], ["O", 0.6128, 0.2681, 0.239], ["Zr", 0.3232, 0.7943, 0.8067], ["O", 0.1043, 0.4675, 0.9532], ["O", 0.5785, 0.4999, 0.0919], ["Zr", 0.203, 0.3061, 0.033], ["O", 0.2313, 0.8145, 0.6253], ["Ta", 0.3575, 0.084, 0.2728], ["O", 0.3608, 0.3824, 0.082], ["O", 0.9481, 0.8099, 0.6255], ["O", 0.7436, 0.9642, 0.1968], ["O", 0.7863, 0.0714, 0.9795], ["O", 0.1951, 0.1653, 0.3833], ["Zr", 0.876, 0.9222, 0.0686], ["Zr", 0.0365, 0.1153, 0.2871], ["O", 0.9631, 0.6846, 0.3932], ["Ta", 0.9282, 0.3661, 0.0301], ["O", 0.0202, 0.0243, 0.1218], ["Zr", 0.8364, 0.1774, 0.5711], ["O", 0.4902, 0.731, 0.8382], ["O", 0.1796, 0.6125, 0.1614], ["Zr", 0.2094, 0.9908, 0.0113], ["Zr", 0.0691, 0.6616, 0.0188], ["O", 0.293, 0.5809, 0.7754], ["Zr", 0.6238, 0.9341, 0.6567], ["O", 0.4288, 0.9304, 0.6761], ["O", 0.0281, 0.175, 0.5804], ["O", 0.1143, 0.5963, 0.5673], ["O", 0.3765, 0.5282, 0.2899], ["O", 0.5947, 0.212, 0.9746], ["O", 0.4668, 0.7669, 0.3298], ["O", 0.4812, 0.738, 0.0905], ["O", 0.7281, 0.7471, 0.0805], ["O", 0.2362, 0.7342, 0.3876], ["O", 0.9345, 0.8207, 0.9292], ["Zr", 0.1166, 0.5103, 0.7517], ["Ta", 0.4824, 0.408, 0.2112], ["O", 0.0545, 0.309, 0.1551], ["O", 0.7457, 0.8669, 0.7769], ["Zr", 0.6, 0.617, 0.4644], ["O", 0.0215, 0.2501, 0.9296], ["O", 0.9085, 0.5432, 0.0674], ["O", 0.7089, 0.2758, 0.6887], ["O", 0.8162, 0.2786, 0.1362], ["O", 0.8763, 0.1773, 0.3628], ["O", 0.5779, 0.4949, 0.8279], ["O", 0.3769, 0.9947, 0.4227], ["Zr", 0.943, 0.5193, 0.4965], ["O", 0.573, 0.7922, 0.5457], ["O", 0.1027, 0.9851, 0.8559], ["O", 0.2823, 0.9176, 0.1875], ["O", 0.978, 0.771, 0.1537], ["O", 0.2547, 0.1273, 0.6505], ["O", 0.2338, 0.1394, 0.1424], ["O", 0.4032, 0.2499, 0.2916], ["O", 0.5097, 0.0278, 0.192], ["O", 0.0432, 0.6667, 0.8216], ["Zr", 0.0774, 0.8033, 0.4921], ["Zr", 0.7674, 0.3416, 0.3204], ["O", 0.4015, 0.616, 0.5368], ["O", 0.7137, 0.0453, 0.5409], ["O", 0.8756, 0.1257, 0.7582], ["Zr", 0.3178, 0.7304, 0.194], ["O", 0.7721, 0.6227, 0.8319], ["Zr", 0.2546, 0.5379, 0.4382], ["Zr", 0.8548, 0.6562, 0.2292], ["O", 0.0468, 0.9575, 0.3882], ["Ta", 0.7195, 0.1883, 0.8485], ["O", 0.7706, 0.602, 0.5577], ["O", 0.7057, 0.7171, 0.3234], ["O", 0.1465, 0.3308, 0.7099], ["O", 0.4241, 0.2936, 0.7644], ["Zr", 0.0712, 0.151, 0.7786], ["O", 0.8177, 0.3594, 0.5031], ["O", 0.9332, 0.4766, 0.6877], ["O", 0.616, 0.4716, 0.3399], ["Zr", 0.3931, 0.1113, 0.7799], ["O", 0.5886, 0.0823, 0.7752]]}, "run_times": ["r²SCAN and HSE06 on the channel in our DFT code, 2 runs (3 to 12 atoms): 22 to 28 s each on 16 vCPUs (AMD EPYC, Intel Xeon).", "melt, quench and vibrations of the glass with PET-MAD, 6 runs (93 atoms): 1,764 to 1,951 s each on 4 vCPUs (AMD EPYC).", "r²SCAN relaxation of the glass in our DFT code, 6 runs (93 atoms): 109 to 373 s each on 16 vCPUs (AMD EPYC, Intel Xeon).", "levels of the glass in our DFT code, once with HSE06 and twice with dielectric-dependent PBE0, 6 runs (93 atoms): 173 to 375 s each on 16 vCPUs (AMD EPYC).", "melt and quench of the film with PET-MAD, 16 runs (136 atoms): 1,076 to 2,406 s each on 4 vCPUs (AMD EPYC, Intel Xeon).", "relaxation of the sheet on the film with PET-MAD and D3, 16 runs (172 atoms): 397 to 988 s each on 4 vCPUs (AMD EPYC).", "r²SCAN+rVV10 relaxation of the stack in our DFT code, 16 runs (172 atoms): 67 to 182 s each on 16 vCPUs (AMD EPYC, Intel Xeon)."]}